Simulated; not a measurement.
{"formula": "BaCo2Ga2", "space_group": "Fddd", "property": "magnetocrystalline anisotropy and orbital moments", "method": {"name": "r²SCAN with spin–orbit coupling, in the projected form, by second variation, summed by tetrahedra, without the spins' canting", "program": "dft", "known_error": "On 20 ferromagnetic metals in our tests, given their measured structures and orders, it had the measured easy direction for 16 and the anisotropy constant within a factor of two for 10, but another order can reverse its sign. r²SCAN has no unique form for spins that can tilt. On 60 random magnets with small cells, in the DFT code but with smearing, older PAW data and coarser k-meshes, the spin–orbit part in its multicollinear form, which we trust less, differed from the projected form's by a median of 21%, and had the other sign for 6."}, "notes": ["The anisotropy is for 0 K, and includes the dipolar energy. We haven't tested the orbital moments against measurements.", "The remaining notes are on the crystal's structure and ground state.", "r²SCAN puts the magnetic metals Cr, Fe and Co too low in energy beside many of their compounds, so one that has been made can seem unstable, most of all where that element is among its competing phases.", "r²SCAN can give a metal moments that are too large, or that the real one lacks, and can choose the wrong order."], "structure": {"origin_choice": 2, "cell": {"a": 6.137, "b": 10.593, "c": 12.384}, "sites": [["Ba", "8a", 0.125, 0.125, 0.125], ["Co", "16g", 0.125, 0.125, 0.5081], ["Ga", "16f", 0.125, 0.445, 0.125]], "relaxed_in": "r²SCAN", "starting_structure": "a guess, made by putting other elements into a known structure and scaling its cell"}, "values": {"anisotropy_constant_MJ_per_m3": 0.32, "anisotropy_energy_meV_per_magnetic_atom": 0.1, "easy_axis": "c", "hard_axis": "b", "direction_is_clear_of_the_k_point_error": true, "orbital_moments_μB": {"spins along c": {"Co": 0.084}, "spins along a": {"Co": 0.071}}}, "ground_state": {"method": "r²SCAN", "program": "dft", "energy_above_hull_meV_per_atom": 248, "magnetic_order": "antiferromagnetic"}, "notes_on_the_results": {"notes": ["In the calculated order, spins are opposed in all of the Co–Co pairs at 2.89 Å and in all at 3.07 Å. The real crystal's pattern can be another.", "Spin–orbit coupling is added to the collinear state by second variation. In r²SCAN the spin moments within atomic spheres are Co ±1.25 μB.", "The easiest direction is c. Spins along a cost 0.100 meV per magnetic atom more, and along b, the hardest, 0.176. The barrier between the first two is K = 0.319 MJ/m³, to within about 0.035 from the k-points and how they are summed.", "In meV per magnetic atom, the energy along a less that along c is made of +0.081 from spin–orbit coupling in second variation with smearing, +0.022 from removing the smearing and −0.002 from the dipolar fields between the atoms (without a sample's shape). Half the change in each element's spin–orbit energy is Ba +0.041, Co +0.071, Ga −0.031. That splits what two elements cause together equally between them, and would add up to the first part if second order were exact.", "Orbital moments are means over a site's atoms, projected on orthogonalised (Löwdin) atomic orbitals, in second variation, and positive where parallel to the atom's spin.", "The dipolar part is summed over the spin density of the run without spin–orbit coupling. It leaves out each atom's field on itself, taking an atom to be all the points that lie nearest to it. With touching spheres as the atoms, it would be −0.001 meV per magnetic atom, in place of −0.002.", "In its projected form, r²SCAN sees the spin density only along the direction that is being tested, so a tilt of the spins away from that direction has no exchange field. Symmetry lets the spins cant when they lie along some of these directions. The projected form leaves out the energy of that canting, which can exceed the whole anisotropy, and reverse its sign.", "The finest k-mesh has 4,860 points. The directions' energies are summed on it by tetrahedra, which have no smearing but converge more slowly with the k-mesh. The density, the spin and orbital moments and the elements' shares have a Gaussian smearing of 0.1 eV. The PAW data and the cutoff, of 561 eV, are the defaults of the DFT code."]}, "run_times": {"this_property": ["r²SCAN single point (10 atoms, 180 k-points, spin-polarised): 63 s on 4 vCPUs (Intel Xeon).", "NumPy and SciPy, dipolar sum over the spin density: 7 s on 4 vCPUs (Intel Xeon).", "r²SCAN single point with force-theorem magnetic anisotropy, continued from the converged state, 2 runs (10 atoms, 180 k-points, spin-polarised): 8.9 min (1,440-point k-mesh for the non-self-consistent bands) and 22 min (4,860-point k-mesh for the non-self-consistent bands) on 4 vCPUs (Intel Xeon).", "Together these used 2.1 vCPU-hours."]}}